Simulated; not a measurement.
{"formula": "Cr2SiO4", "space_group": "Fddd", "property": "the elastic constants, and the bulk, shear and Young's moduli", "method": {"name": "small strains, starting from the crystal as relaxed in r²SCAN", "program": "VASP 6.6.1", "run_in": "r²SCAN", "as_run": ["VASP strained the relaxed crystal, in r²SCAN."], "by_quantity": ["bulk modulus: r²SCAN, Hill's mean"], "in_general": "The cell is strained slightly along each independent direction, its atoms are relaxed, and the elastic constants are read from the stresses, in the ground state's own method and magnetic order. The moduli are Hill's means for a dense polycrystal at 0 K. They say how a perfect crystal gives at first, and nothing of when it yields or breaks. Our DFT code, VASP or ABINIT gives the forces and stresses, and our own scripts fit the constants to them. Outside our DFT code they also relax the atoms, and they correct VASP's stress for its cutoff."}, "notes": ["VASP strained the relaxed crystal, in r²SCAN."], "caution": "Some of these results are doubtful; see the notes after them.", "structure": {"origin_choice": 2, "cell": {"a": 5.688, "b": 9.654, "c": 11.117}, "sites": [["Cr", "16f", 0.125, 0.4891, 0.125], ["Si", "8a", 0.125, 0.125, 0.125], ["O", "32h", 0.0443, 0.2702, 0.4509]], "relaxed_in": "r²SCAN", "starting_structure": "a measured one from the Crystallography Open Database"}, "values": {"bulk_modulus_in_GPa": 116, "shear_modulus_in_GPa": 69, "Young's_modulus_in_GPa": 172}, "notes_on_the_results": {"notes": ["Elastic constants in GPa (atoms relaxed under strains of about 1%, x along a and y in the plane of a and b): C₁₁ = 318, C₁₂ = 51.3, C₁₃ = 148, C₂₂ = 94.5, C₂₃ = 48.8, C₃₃ = 402, C₄₄ = 39.4, C₅₅ = 96.4, C₆₆ = 59.3.", "A polycrystal, by Hill's mean: bulk modulus 116 GPa, shear modulus 68.6 GPa, Young's modulus 172 GPa, Poisson's ratio 0.25. The crystal is so anisotropic that the mean is only a rough guide, since Reuss's and Voigt's bounds put the bulk modulus between 86.5 and 146 GPa."]}, "run_times": {"this_calculation": ["The learned potential PET-OMat, finite-difference Hessian to precondition DFT's relaxation, 7 runs (14 atoms): 14 to 15 s each on 4 vCPUs (AMD EPYC), summing to 1.7 min.", "VASP, r²SCAN relaxation in a fixed cell for the elastic constants, 7 runs (14 atoms, 5×5×5 k-mesh, spin-polarised): from 5.2 min (2 steps) to 40 min (6 steps) on 16 vCPUs (AMD EPYC), summing to 2.6 h.", "Together these used 41 vCPU-hours."]}}